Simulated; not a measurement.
{"material": "amorphous SiO₂/largely crystalline HfO₂ with an oxide layer of 50% Ca and 50% Sc", "family": "dipole layers between amorphous silica and largely crystalline hafnia", "design": {"dopant": "Sc", "codopant": "Ca", "share": 50}, "added_cations_1e14_per_cm2": {"Ca": 3.63, "Sc": 3.63}, "method": "Learned potentials made this structure. NEP89 quenched the two films, and PET-MAD relaxed them, and then, with every mass set to 25 u, melted the middle of the stack at 5000 K, held it at 3200 K for 4.5 ps, cooled it to 1400 K in 9 ps and then to 100 K, and relaxed it. r²SCAN at 500 eV (PAW, Γ point, dipole correction) then relaxed it for up to 12 steps, towards 0.12 eV/Å. Atoms tagged 0 stayed where the potentials put them, and those tagged 2 moved as one body. The undoped stacks' and crystalline oxides' values were calculated beforehand in the DFT code, with the same PAW files. A threshold shift is the vacuum step of a blank, which is the same stack with a layer of HfO₂, less this stack's.", "check_against_measurements": "This method missed its check: for six elements, differences between mean shifts were 0.32 V off, where 0.25 was allowed and predicting no change gives 0.44. That supports a large change's direction, and not its size. The other quantities are unchecked. No measured shift was compared for Ca. Measured with Sc alone, in other stacks: −0.05 V for a whole film of its oxide, with fixed charge taken out (Adachi et al., ECS Transactions 11(4), 157, 2007).", "limits": "There is no silicon channel, gate metal or fixed charge, and the layer was put at the interface by hand. The potentials have no explicit long-range electrostatics. PET-MAD's energies favour large dipoles more than r²SCAN's do, so it probably exaggerates differences between layers. The slab's free faces can set its gap. The melt's height is fixed by an assumed volume for each oxide, which the added thickness mostly repeats.", "note": "This is one small glass. Its step scatters from glass to glass by 0.6 to 1.2 V, depending on the layer, so only the mean of many is a prediction. A state's shares are as the DFT code divides it among the atoms, and another division would give other shares.", "zero_of_the_shifts": "The blank only adds HfO₂ to HfO₂, which should shift nothing, yet its vacuum step lies 0.26 ± 0.05 V from that of the stack with no layer, for an unknown cause. So the zero of these shifts is unsure by about that much, and those from the blank were mostly more negative than the measured ones.", "threshold_shift_of_all_cells_V": {"mean": -0.496, "standard_error": 0.076, "cells": 128, "mean_from_the_stack_with_no_layer": -0.231}, "r2SCAN": {"vacuum_step_hafnia_less_silica_eV": -1.129, "slab_gap_eV": 3.92, "highest_filled_state_shares": {"O": 0.95, "Si": 0.01, "Hf": 0.03, "Ca": 0.0, "Sc": 0.01}, "lowest_empty_state_shares": {"O": 0.39, "Si": 0.0, "Hf": 0.6, "Ca": 0.01, "Sc": 0.0}, "threshold_shift_V": -1.257, "largest_force_left_eV_per_angstrom": 0.065, "dopants": {"Ca": {"effective_coordination_number": 4.81, "oxygen_bond_angstrom": 2.352, "share_of_its_oxygens_on_Si": 0.32, "share_of_its_oxygens_on_Hf": 0.73}, "Sc": {"effective_coordination_number": 4.59, "oxygen_bond_angstrom": 2.056, "share_of_its_oxygens_on_Si": 0.33, "share_of_its_oxygens_on_Hf": 0.67}}, "Si_O_Si_bridges": 44, "oxygens_on_one_Si": 9, "O_O_bonds": 0}, "structure_from_the_learned_potentials": {"cell_angstrom": [10.5, 10.5, 29.0], "elements": "O Si Si Si O O O Si O O O Si Si O Si O Si Si Si O Si O O Si O O O Si Si O O O O O Si O O Si O O Si O O O O Si O O Si O O O O Si O Si O O O Si Si O O Si O O O O O O O O Hf O O Hf O O O O Hf O O Hf Hf O Hf O O O Hf O Hf O O O O O Hf O Hf O O O Hf O O Hf O O Hf Hf O O Hf O O O O Hf Hf O O O O Hf O Hf O O Hf O O O Hf O O O Hf O Hf O O Hf O O Ca Ca Sc O Sc O Sc O O O O O Sc O Ca Ca", "tags": "111000111110010001101110010110011100010110000011001010110000011100100001212122111212211222111112212121112212111121222211221111222212112222221121111111111111111111", "positions_angstrom": [[2.895, 5.581, 13.091], [3.988, 6.689, 13.477], [6.301, 7.62, 9.456], [1.159, 3.825, 6.135], [6.919, 7.622, 6.151], [6.469, 1.469, 6.372], [10.229, 4.056, 10.028], [8.932, 3.587, 10.88], [10.044, 10.423, 12.602], [7.674, 0.583, 11.318], [4.601, 7.765, 12.381], [8.874, 3.632, 6.461], [10.361, 4.846, 8.636], [5.571, 2.47, 12.186], [3.841, 4.795, 5.939], [1.033, 4.197, 7.722], [7.846, 0.888, 7.05], [7.188, 1.38, 9.927], [4.71, 10.36, 9.916], [4.77, 3.497, 5.54], [8.653, 5.244, 13.061], [9.958, 0.874, 10.158], [1.971, 0.345, 13.301], [8.081, 8.376, 7.035], [1.217, 0.791, 8.372], [8.235, 4.855, 11.525], [1.856, 8.238, 7.553], [2.675, 1.781, 13.709], [0.58, 10.413, 9.545], [8.982, 2.022, 6.754], [10.392, 9.069, 9.005], [7.916, 6.7, 13.262], [5.599, 9.027, 10.013], [6.609, 8.565, 13.68], [2.26, 1.358, 7.269], [3.602, 4.779, 7.538], [3.718, 9.927, 8.762], [9.255, 0.923, 11.596], [2.317, 4.683, 5.347], [7.783, 2.865, 9.993], [4.216, 2.349, 11.334], [7.567, 8.204, 8.594], [1.594, 2.268, 6.121], [10.159, 4.002, 5.509], [4.715, 6.122, 5.617], [6.066, 3.047, 6.423], [5.535, 5.972, 13.561], [5.626, 1.188, 9.632], [0.318, 7.854, 8.028], [0.245, 6.421, 8.802], [1.484, 9.936, 10.824], [8.157, 9.908, 6.494], [2.944, 2.633, 12.333], [4.162, 3.597, 8.481], [9.401, 2.478, 12.029], [6.263, 7.246, 12.63], [7.372, 3.883, 5.899], [3.384, 2.216, 8.082], [7.768, 0.681, 8.635], [3.17, 9.232, 7.386], [5.41, 7.195, 6.627], [4.086, 3.468, 10.117], [6.608, 6.99, 10.939], [1.126, 9.794, 12.393], [5.585, 6.609, 8.142], [2.811, 0.039, 6.493], [4.004, 0.62, 11.202], [9.612, 7.793, 6.908], [8.996, 4.578, 7.783], [4.389, 8.449, 6.695], [5.712, 3.369, 7.995], [3.987, 1.479, 14.586], [4.199, 0.037, 23.224], [9.408, 8.535, 19.647], [5.671, 0.038, 21.84], [2.554, 0.13, 19.343], [2.906, 8.795, 23.597], [8.191, 7.036, 21.645], [7.89, 5.784, 16.128], [7.919, 0.075, 18.344], [1.412, 7.776, 14.996], [8.194, 3.537, 21.646], [7.054, 5.211, 19.993], [4.199, 3.538, 23.227], [6.783, 5.29, 22.131], [4.217, 1.315, 19.621], [6.164, 4.799, 17.064], [5.666, 7.039, 21.837], [0.1, 1.787, 23.648], [0.099, 8.789, 23.65], [9.247, 0.063, 19.765], [9.349, 5.921, 18.858], [7.936, 3.404, 19.532], [4.133, 9.448, 18.749], [1.637, 5.511, 19.982], [2.945, 0.039, 21.639], [5.347, 8.786, 23.653], [1.573, 1.826, 20.004], [9.451, 3.537, 23.228], [4.657, 3.792, 17.938], [1.532, 5.292, 22.126], [9.53, 2.159, 19.475], [9.649, 1.574, 16.596], [0.177, 4.044, 17.418], [1.536, 1.79, 22.124], [0.415, 7.041, 21.835], [10.244, 5.247, 13.133], [6.786, 1.788, 22.133], [0.372, 0.013, 18.51], [6.859, 1.814, 20.045], [5.736, 0.163, 19.1], [7.673, 1.1, 16.446], [5.671, 3.539, 21.84], [7.464, 3.321, 17.584], [1.535, 8.79, 22.123], [0.42, 0.039, 21.834], [0.097, 5.289, 23.65], [5.344, 5.289, 23.653], [9.783, 7.514, 15.274], [0.476, 2.191, 17.987], [9.449, 7.038, 23.227], [8.197, 0.032, 21.647], [2.449, 1.708, 17.554], [1.091, 5.76, 15.485], [1.17, 8.374, 13.084], [7.64, 7.16, 19.135], [2.943, 3.54, 21.643], [9.454, 0.036, 23.226], [8.157, 5.29, 23.601], [8.16, 1.79, 23.602], [9.909, 5.779, 16.786], [2.903, 5.294, 23.596], [1.523, 2.613, 14.479], [6.527, 8.754, 19.978], [6.784, 8.788, 22.13], [2.939, 7.048, 21.641], [0.418, 3.54, 21.835], [2.907, 1.791, 23.596], [4.196, 7.04, 23.225], [5.347, 1.788, 23.653], [0.5, 7.071, 19.521], [1.738, 8.718, 20.01], [8.157, 8.788, 23.603], [7.875, 7.77, 15.228], [3.397, 7.486, 14.779], [6.941, 1.579, 14.665], [0.031, 0.797, 14.76], [5.69, 0.156, 13.369], [9.912, 9.131, 17.103], [8.184, 7.942, 17.347], [4.263, 2.269, 16.616], [5.263, 3.866, 15.529], [6.258, 3.371, 13.897], [0.936, 9.52, 15.82], [5.915, 6.554, 18.104], [8.391, 9.844, 15.65], [5.718, 0.935, 17.203], [8.012, 4.119, 14.002], [1.396, 4.622, 13.888], [0.608, 7.38, 17.54], [3.184, 3.414, 19.493], [4.32, 7.443, 19.646]]}, "structure_after_r2SCAN": {"cell_angstrom": [10.5, 10.5, 29.0], "elements": "O Si Si Si O O O Si O O O Si Si O Si O Si Si Si O Si O O Si O O O Si Si O O O O O Si O O Si O O Si O O O O Si O O Si O O O O Si O Si O O O Si Si O O Si O O O O O O O O Hf O O Hf O O O O Hf O O Hf Hf O Hf O O O Hf O Hf O O O O O Hf O Hf O O O Hf O O Hf O O Hf Hf O O Hf O O O O Hf Hf O O O O Hf O Hf O O Hf O O O Hf O O O Hf O Hf O O Hf O O Ca Ca Sc O Sc O Sc O O O O O Sc O Ca Ca", "tags": "111000111110010001101110010110011100010110000011001010110000011100100001212122111212211222111112212121112212111121222211221111222212112222221121111111111111111111", "positions_angstrom": [[2.828, 5.804, 13.051], [3.875, 6.948, 13.446], [6.262, 7.664, 9.419], [1.159, 3.825, 6.135], [6.919, 7.622, 6.151], [6.469, 1.469, 6.372], [10.194, 4.087, 10.044], [8.863, 3.657, 10.866], [9.932, 10.471, 12.552], [7.593, 0.661, 11.274], [4.474, 7.986, 12.31], [8.874, 3.632, 6.461], [10.361, 4.846, 8.636], [5.503, 2.61, 12.133], [3.841, 4.795, 5.939], [1.033, 4.197, 7.722], [7.846, 0.888, 7.05], [7.14, 1.439, 9.872], [4.702, 10.416, 9.899], [4.77, 3.497, 5.54], [8.552, 5.501, 12.934], [9.91, 0.914, 10.119], [1.786, 0.608, 13.251], [8.081, 8.376, 7.035], [1.217, 0.791, 8.372], [8.124, 4.937, 11.446], [1.856, 8.238, 7.553], [2.526, 2.026, 13.63], [0.544, 10.437, 9.54], [8.982, 2.022, 6.754], [10.392, 9.069, 9.005], [7.802, 6.953, 13.104], [5.641, 9.117, 9.954], [6.493, 8.84, 13.518], [2.26, 1.358, 7.269], [3.602, 4.779, 7.538], [3.718, 9.927, 8.762], [9.175, 0.978, 11.537], [2.317, 4.683, 5.347], [7.751, 2.917, 9.944], [4.156, 2.437, 11.29], [7.567, 8.204, 8.594], [1.594, 2.268, 6.121], [10.159, 4.002, 5.509], [4.715, 6.122, 5.617], [6.066, 3.047, 6.423], [5.433, 6.247, 13.547], [5.586, 1.252, 9.559], [0.318, 7.854, 8.028], [0.245, 6.421, 8.802], [1.445, 10.025, 10.832], [8.157, 9.908, 6.494], [2.857, 2.761, 12.214], [4.162, 3.597, 8.481], [9.315, 2.531, 12.013], [6.141, 7.467, 12.546], [7.372, 3.883, 5.899], [3.384, 2.216, 8.082], [7.768, 0.681, 8.635], [3.17, 9.232, 7.386], [5.41, 7.195, 6.627], [4.052, 3.555, 10.09], [6.458, 7.037, 10.905], [1.048, 9.942, 12.395], [5.585, 6.609, 8.142], [2.811, 0.039, 6.493], [3.998, 0.702, 11.179], [9.612, 7.793, 6.908], [8.996, 4.578, 7.783], [4.389, 8.449, 6.695], [5.712, 3.369, 7.995], [3.827, 1.736, 14.521], [3.99, 0.511, 23.014], [9.225, 8.978, 19.438], [5.462, 0.512, 21.629], [2.374, 0.594, 19.127], [2.698, 9.268, 23.386], [7.982, 7.51, 21.435], [7.712, 6.188, 15.977], [7.749, 0.485, 18.164], [1.313, 8.105, 15.063], [7.986, 4.011, 21.436], [6.862, 5.666, 19.769], [3.99, 4.011, 23.017], [6.574, 5.764, 21.921], [4.025, 1.786, 19.4], [5.954, 5.216, 16.884], [5.457, 7.512, 21.627], [-0.109, 2.261, 23.437], [-0.109, 9.262, 23.44], [9.064, 0.503, 19.598], [9.176, 6.376, 18.688], [7.777, 3.861, 19.33], [3.938, 9.907, 18.547], [1.457, 5.97, 19.774], [2.737, 0.512, 21.429], [5.138, 9.26, 23.442], [1.375, 2.294, 19.799], [9.242, 4.011, 23.018], [4.432, 4.264, 17.748], [1.324, 5.766, 21.915], [9.334, 2.579, 19.304], [9.474, 1.988, 16.413], [-0.058, 4.452, 17.297], [1.327, 2.263, 21.914], [0.206, 7.514, 21.624], [10.143, 5.541, 12.948], [6.577, 2.261, 21.922], [0.183, 0.456, 18.337], [6.668, 2.288, 19.831], [5.547, 0.621, 18.924], [7.508, 1.518, 16.297], [5.462, 4.012, 21.63], [7.257, 3.736, 17.4], [1.326, 9.264, 21.913], [0.211, 0.513, 21.624], [-0.111, 5.763, 23.44], [5.136, 5.763, 23.443], [9.662, 7.867, 15.1], [0.288, 2.604, 17.817], [9.24, 7.512, 23.017], [7.988, 0.505, 21.437], [2.25, 2.118, 17.371], [0.932, 6.083, 15.389], [1.18, 8.544, 13.104], [7.446, 7.61, 18.939], [2.735, 4.014, 21.433], [9.245, 0.509, 23.016], [7.948, 5.764, 23.391], [7.951, 2.264, 23.392], [9.708, 6.181, 16.64], [2.695, 5.768, 23.386], [1.396, 2.933, 14.349], [6.334, 9.211, 19.775], [6.576, 9.262, 21.92], [2.73, 7.521, 21.431], [0.21, 4.014, 21.625], [2.698, 2.264, 23.386], [3.987, 7.513, 23.015], [5.139, 2.261, 23.443], [0.325, 7.532, 19.325], [1.541, 9.177, 19.8], [7.948, 9.261, 23.393], [7.765, 8.132, 15.056], [3.304, 7.736, 14.766], [6.794, 1.929, 14.515], [-0.19, 1.188, 14.567], [5.573, 0.442, 13.33], [9.716, 9.59, 16.95], [8.042, 8.344, 17.158], [4.083, 2.664, 16.468], [5.126, 4.175, 15.367], [6.156, 3.706, 13.753], [0.74, 9.929, 15.676], [5.724, 7.017, 17.897], [8.229, 10.246, 15.48], [5.549, 1.36, 17.034], [7.941, 4.418, 13.947], [1.26, 4.946, 13.805], [0.481, 7.802, 17.336], [2.94, 3.916, 19.282], [4.112, 7.883, 19.406]]}, "run_times": ["melt and quench of 2 cells with the learned potential PET-MAD, 64 runs (162 atoms): 2,606 to 8,072 s each on 4 vCPUs (AMD EPYC, Intel Xeon).", "r²SCAN relaxation, 128 runs (162 atoms): 84 to 991 s each on 16 vCPUs (AMD EPYC, Intel Xeon).", "HSE06 single point, 4 runs (162 atoms): 425 to 813 s each on 16 vCPUs (AMD EPYC, Intel Xeon)."]}